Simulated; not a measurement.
{"formula": "SrCuPuO5", "space_group": "C2/c", "property": "magnetic ground state among collinear orders", "method": {"name": "r²SCAN+U (U = 1 eV on Pu)", "program": "dft", "known_error": "Our tests don't give its error for the magnetic order of a compound of Np or Pu, and it can choose the wrong order, or give one to a crystal that really has none."}, "notes": ["The moments are spins alone, and a site's is that within a sphere whose radius is about 0.4 of its atom's shortest bond.", "A label such as O1 counts that element's sites, in the structure's order.", "The values with spin–orbit coupling rest on a further run, with no atom moved and the spins started along c. All the others leave it out. A small change in an actinide's spin doesn't show that the coupling matters little.", "The moments on plutonium are the spins alone, without the orbital moment, which opposes the spin and is usually as large or larger. The real moments on plutonium, and their order, may be quite different, or they may vanish.", "With spin–orbit coupling a gap in r²SCAN+U is usually too narrow, so it needn't be nearer the real one than the gap without."], "caution": "Some of these results are doubtful; see the notes after them.", "values": {"magnetic_order": "antiferromagnetic", "kind_of_order_is_decided_in_this_method": true, "net_moment_μB_per_formula_unit": 0.0, "site_moments_μB": {"Cu": [0.53, -0.53], "Pu": [1.97, -1.97], "O1": [0.11, -0.11], "O2": [0.1, -0.1], "O3": [0.13, -0.13]}, "with_spin_orbit": {"sizes_of_spin_moments_μB": {"Cu": 0.52, "Pu": 1.81}}, "without_it_on_the_same_k_points": {"sizes_of_spin_moments_μB": {"Cu": 0.53, "Pu": 1.97}}, "list_of_orders": [{"order": "the ground state's order (spins opposed in all of the Cu–Pu pairs at 3.25 Å, none at 3.82 Å, all of the Cu–Cu pairs at 4.03 Å and none of the Pu–Pu pairs at 4.08 Å)", "energy_meV_per_magnetic_atom": -7.3}, {"order": "Cu opposed to Pu (spins opposed in all of the Cu–Pu pairs at 3.25 Å, all at 3.82 Å, none of the Cu–Cu pairs at 4.03 Å and none of the Pu–Pu pairs at 4.08 Å)", "energy_meV_per_magnetic_atom": 0}, {"order": "spins opposed in half of the Cu–Pu pairs at 3.25 Å, half at 3.82 Å, none of the Cu–Cu pairs at 4.03 Å and all of the Pu–Pu pairs at 4.08 Å", "energy_meV_per_magnetic_atom": 24}, {"order": "spins opposed in half of the Cu–Pu pairs at 3.25 Å, all at 3.82 Å, half of the Cu–Cu pairs at 4.03 Å and all of the Pu–Pu pairs at 4.08 Å", "energy_meV_per_magnetic_atom": 33}]}, "structure": {"cell": {"a": 7.296, "b": 9.109, "c": 8.008, "beta": 115.78}, "sites": [["Sr", "4e", 0, 0.0792, 0.25], ["Cu", "4e", 0, 0.474, 0.25], ["Pu", "4c", 0.25, 0.25, 0], ["O", "4e", 0, 0.8094, 0.25], ["O", "8f", 0.0686, 0.3121, 0.1048], ["O", "8f", 0.236, 0.0314, 0.0886]], "relaxed_in": "r²SCAN+U (U = 1 eV on Pu)", "starting_structure": "a calculated one from the Alexandria database"}, "ground_state": {"method": "r²SCAN+U", "program": "dft", "energy_above_hull_meV_per_atom": 170}, "notes_on_the_results": {"notes": ["By their coarse meshes of k-points, the list's energies can be several meV off.", "Spins are opposed in all of the Cu–Pu pairs at 3.24 Å and in none at 3.83 Å. The spins form alternating (101) layers, 2.0 Å apart. The pairs that O bridges at over 140° are Cu–O–Pu at 3.83 Å (146°), all parallel; and Pu–O–Pu at 4.08 Å (150°), all parallel.", "This is the lowest state found from 11 collinear starts. The list's distances and energies, per Cu or Pu atom, are from rougher runs with fewer k-points, on the structure relaxed from parallel spins. With the two compared states relaxed and with the full k-points, this state lies 8.8 meV per Cu or Pu atom below the state that parallel spins led to. Some spins of a parallel start turned over by themselves, so there is no relaxed parallel state to compare with. The list leaves out further states, from +27 up.", "The electrons with a U may settle in several states, and this is the lowest that a search found in this cell.", "The ground state's band edges weren't searched for again with spin–orbit coupling, so its gap with that may be too wide.", "The crystal has moments on Cu, which has no U, and in our tests on such compounds the gap in r²SCAN+U was typically a third of HSE06's."]}}